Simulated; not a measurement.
{"formula": "CeCd3", "space_group": "Fm-3m", "property": "a calculation that gave no result", "of": {"calculation": "magnetocrystalline anisotropy", "settings": {"functional": "r2SCAN", "self-consistent": false}}, "method": {"name": "magnetocrystalline anisotropy, for the crystal as relaxed in r²SCAN", "program": "dft"}, "notes": ["The remaining notes are on the crystal's structure and ground state.", "r²SCAN leaves the 4f electron of trivalent Ce at the Fermi level, which can make an insulator a metal. A partly filled 4f shell has several states in r²SCAN, and a calculation can end in one that is up to 0.1 eV per atom above the lowest.", "r²SCAN can give a metal moments that are too large, or that the real one lacks, and can choose the wrong order."], "caution": "The crystal's structure or ground state is in some doubt; see the notes after the results.", "structure": {"cell": {"a": 7.3}, "sites": [["Ce", "4a", 0, 0, 0], ["Cd", "4b", 0.5, 0.5, 0.5], ["Cd", "8c", 0.25, 0.25, 0.25]], "relaxed_in": "r²SCAN", "starting_structure": "a calculated one from the Materials Project"}, "ground_state": {"method": "r²SCAN", "program": "dft", "energy_above_hull_meV_per_atom": 0, "magnetic_order": "antiferromagnetic", "kind_of_order_is_decided_in_this_method": false}, "notes_on_the_results": {"notes": ["The anisotropy is not settled, since the spins' response to spin–orbit coupling could not be solved.", "The remaining notes are on the crystal's structure and ground state.", "The magnetic order is undecided, since the lowest states are too close to rank with confidence."]}, "run_times": {"this_calculation": ["r²SCAN single point with force-theorem magnetic anisotropy, stopped by an error (8 atoms, 245 k-points, spin-polarised): 23 s on 16 vCPUs (AMD EPYC)."]}}